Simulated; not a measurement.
{"formula": "NpFeCoP2", "space_group": "I-4m2", "property": "relaxed structure and formation energy", "method": {"name": "r²SCAN", "program": "dft", "known_error": "On compounds of Pa to Cm in our tests, with or without rVV10, it missed over 50 measured formation enthalpies by 0.07 to 0.08 eV per atom and 147 volumes by 2.2% on average."}, "notes": ["A learned potential took the relaxation's first steps, and DFT finished it. No distortion of lower symmetry was looked for, except any that an order of spins or orbitals brings, so the crystal may be unstable against one.", "The values with spin–orbit coupling rest on a further run, with no atom moved and the spins started along c. All the others leave it out. With Pa to Cm we haven't tested the coupling's effect on the formation energy against measurement, and it can differ much between functionals and between programs.", "The hull is built from a list of measured and predicted phases of these elements, in the same method. Most of those were relaxed by a learned potential and then loosely by DFT, which in a few left the potential's cell as it was.", "In our tests the cohesive energies of 22 transition metals missed by 0.4 eV per atom on average, and a compound carries its elements' errors in proportion.", "In our tests the cohesive energies of Th to Cm missed by up to 1 eV per atom.", "The states at the Fermi level are averaged over about 0.1 eV.", "Our list of phases has no other structure of this formula, so none was compared.", "r²SCAN puts the magnetic metals Cr, Fe and Co too low in energy beside many of their compounds, so one that has been made can seem unstable, most of all where that element is among its competing phases. In our tests, the formation energies of CoSb, Co₂P, Zr₂Co, HfCo₂, FeGe, FeSi and Cr₃Si lay about 0.1 to 0.2 eV per atom above measured ones, but those of Pt's alloys with Cr or Fe (CrPt₃, FePt, FePt₃ and Fe₃Pt) lay about as far below.", "A partly filled 5f shell has several states in r²SCAN, and a calculation can end in one that is up to 0.1 eV per atom above the lowest, with another gap and another ranking of the magnetic orders. In our tests, r²SCAN's volumes for metals with moments on uranium, plutonium or americium ran from 6% too small to 15% too large.", "The moments on neptunium are the spins alone, without the orbital moment, which opposes the spin and is usually as large or larger. The real moments on neptunium, and their order, may be quite different, and in many such metals they vanish.", "Neptunium has no stable isotope, so this crystal is radioactive.", "DFT can miss strong correlation in the 5f bands of neptunium, so the real states at the Fermi level may be quite different.", "r²SCAN can give a metal moments that are too large, or that the real one lacks, and can choose the wrong order."], "caution": "Some of these results are doubtful; see the notes after them.", "values": {"formation_energy_eV_per_atom": -0.857, "energy_above_hull_meV_per_atom": 0, "cohesive_energy_eV_per_atom": 4.96, "band_gap_eV": 0.0, "states_at_fermi_level_per_eV_per_atom": 0.33, "unenhanced_sommerfeld_coefficient_mJ_per_K2_per_mol_of_atoms": 0.79, "density_g_per_cm3": 9.36, "volume_Å3_per_atom": 14.69, "magnetic_order": "antiferromagnetic", "kind_of_order_is_decided_in_this_method": true, "net_moment_μB_per_formula_unit": 0.0, "formation_energy_with_spin_orbit_eV_per_atom": -0.83, "band_gap_with_spin_orbit_eV": 0.0, "states_at_fermi_level_with_spin_orbit_per_eV_per_atom": 0.36, "dimensions_of_bonding": 3, "is_polar": false, "nearest_neighbours_Å": {"Co–P": 2.18, "Fe–P": 2.18, "Np–P": 3.03}, "neighbours": {"Np": "8 P at 3.03 Å, 4 Fe at 3.28 Å, 4 Co at 3.28 Å and 4 Np at 3.68 Å [NpP₈ cube]", "Fe": "4 P at 2.18 Å, 4 Co at 2.60 Å and 4 Np at 3.28 Å [FeP₄ tetrahedron, angles 107 to 115°]", "Co": "4 P at 2.18 Å, 4 Fe at 2.60 Å and 4 Np at 3.28 Å [CoP₄ tetrahedron, angles 107 to 115°]", "P": "2 Fe at 2.18 Å, 2 Co at 2.18 Å and 4 Np at 3.03 Å"}, "shortest_distances_of_other_pairs_Å": {"Fe–Fe": 3.68, "Co–Co": 3.68}, "lowest_mixture_of_other_formulas": [{"formula": "FeCoP", "space_group": "Pnma", "share_of_atoms": 0.6, "formation_energy_eV_per_atom": -0.432, "structure_is_from": "the Materials Project"}, {"formula": "NpP", "space_group": "Fm-3m", "share_of_atoms": 0.4, "formation_energy_eV_per_atom": -1.476, "structure_is_from": "the Materials Project"}], "energy_above_that_mixture_meV_per_atom": -7}, "structure": {"cell": {"a": 3.676, "c": 10.867}, "sites": [["Np", "2a", 0, 0, 0], ["Fe", "2c", 0, 0.5, 0.25], ["Co", "2d", 0, 0.5, 0.75], ["P", "4e", 0, 0, 0.3572]], "relaxed_in": "r²SCAN", "before_relaxation": {"source": "a calculated one from the Alexandria database", "left_out_as_compressed": true, "compared_with": "the relaxed cell, which is over 3% larger"}}, "notes_on_the_results": {"notes": ["Through its 8 P, Np shares faces with 4 Np, edges with 4 Np, 4 Fe and 4 Co, and corners with 8 Fe and 8 Co. Through its 4 P, Fe shares edges with 4 Np and 4 Co, and corners with 8 Np and 4 Fe (Fe–P–Fe 115°). Through its 4 P, Co shares edges with 4 Np and 4 Fe, and corners with 8 Np and 4 Co (Co–P–Co 115°).", "The formation energy is relative to α-Np, ferromagnetic bcc Fe, ferromagnetic fcc Co (lower in r²SCAN than its usual form) and black P (measured enthalpies usually start from red P or else from white P, which lies higher).", "In its magnetic order, a distortion strains the crystal by up to 0.2%, which is averaged out in the structure that is given."]}, "run_times": {"relaxation_and_ground_state": ["The learned potential PET-OMat, first guess at the structure, which DFT may not use (5 atoms): 9 s on 4 vCPUs (AMD EPYC).", "r²SCAN single point, 12 runs (spin-polarised): from 34 s (5 atoms, 147 k-points) to 5.1 min (10 atoms, 256 k-points, light settings) on 4 vCPUs (Intel Xeon), summing to 23 min.", "r²SCAN single point, 7 runs (spin-polarised, light settings): from 30 s (10 atoms, 288 k-points) to 3.7 min (20 atoms, 128 k-points) on 16 vCPUs (Intel Xeon), summing to 11 min.", "r²SCAN relaxation, 2 runs (5 atoms, spin-polarised): 2.4 min (512 k-points, 4 steps) and 6.3 min (576 k-points, 10 steps) on 4 vCPUs (Intel Xeon).", "r²SCAN relaxation, 7 runs (10 atoms, spin-polarised): from 3.0 min (270 k-points, 5 steps) to 6.1 min (600 k-points, 5 steps) on 16 vCPUs (Intel Xeon), summing to 30 min.", "r²SCAN single point with band energies (10 atoms, 600 k-points, bands at 272 k-points, spin-polarised): 5.2 min on 16 vCPUs (Intel Xeon).", "r²SCAN single point with density of states (10 atoms, 120 k-points, 960-point k-mesh for the density of states, spin-polarised): 84 s on 16 vCPUs (Intel Xeon).", "r²SCAN+SOC single point with density of states (10 atoms, 120 k-points, 960-point k-mesh for the density of states): 6.1 min on 16 vCPUs (Intel Xeon).", "Together these used 16 vCPU-hours."]}}